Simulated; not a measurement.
{"formula": "CaS", "space_group": "Fm-3m", "property": "band gap's change with temperature", "method": {"name": "the non-adiabatic theory of Allen, Heine and Cardona, with r²SCAN's electrons and harmonic phonons from displaced atoms in a supercell, and a learned potential's thermal expansion", "program": "VASP 6.6.1, with our DFT code for the Born charges, the electronic permittivity and the expansion's effect on the gap; UPET 0.3.1 for the learned potentials; phonopy 4.13.0 to test the phonons; and our own scripts for the force constants, the longest polar waves, Fröhlich's estimate and the expansion", "known_error": "In our tests on tetrahedral group IV, III–V and II–VI semiconductors, 12 slopes near 300 K were typically 12% off measurement, mostly too gentle, and 15 zero-point shifts 40% off (most against the values in Miglio et al., arXiv:2011.12765), mostly too large in size, but other crystals may err far more: in LiH the method missed nearly all of the gap's measured fall from 0 to 300 K."}, "notes": ["Each shift, and each change of the cell, is from the static crystal, whose atoms are at rest. A band edge's shift is positive upward in energy. The edges' wave vectors are the ground state's, and a real or warm crystal may order its valleys otherwise. Excitons, spin–orbit coupling and the phonons' anharmonicity are left out.", "The thermal expansion is by the quasi-harmonic approximation to first order, in the learned potential PET-OMAD, on a structure that the potential relaxed and DFT didn't. Its strains are put on the cell that is given, and DFT gives their effect on the gap.", "Such potentials' expansions are typically 10 to 20% off measurement, and sometimes far more.", "The phonons were calculated in one supercell, of 54 atoms and with one wave vector for its electrons, and interpolated to a mesh of 28×28×28, with a correction for longer polar waves.", "A broadening of the levels by 20 meV leaves the polar phonons' part of the slope unsure by about 20%, and usually too steep.", "Fröhlich's binding, αħω, is what the field of the polar phonons alone would give a carrier at its band edge, and is only for comparison. Its mass is the square of the mean of √m over directions and over the edge's bands, a polar phonon's energy from the edge.", "The gap at 300 K is the ground state's gap plus the shift, so it has that gap's error.", "The remaining notes are on the crystal's structure and ground state.", "The gap in r²SCAN is typically 20 to 30% too narrow, by our tests."], "structure": {"cell": {"a": 5.696}, "sites": [["Ca", "4a", 0, 0, 0], ["S", "4b", 0.5, 0.5, 0.5]], "relaxed_in": "r²SCAN", "starting_structure": "a measured one from the Crystallography Open Database"}, "values": {"slope_at_300_K_meV_per_K": -0.23, "zero_point_shift_meV": -133, "shift_at_300_K_meV": -163, "change_from_0_to_300_K_meV": -30, "band_gap_at_300_K_in_r²SCAN_eV": 2.64, "by_vibrations_at_a_fixed_lattice": {"slope_at_300_K_meV_per_K": -0.32, "zero_point_shift_meV": -148, "shift_at_300_K_meV": -196}, "by_thermal_expansion": {"slope_at_300_K_meV_per_K": 0.09, "zero_point_shift_meV": 15, "shift_at_300_K_meV": 33}, "valence_edge_at_a_fixed_lattice": {"at": "Γ", "slope_at_300_K_meV_per_K": 0.21, "zero_point_shift_meV": 87, "shift_at_300_K_meV": 121}, "conduction_edge_at_a_fixed_lattice": {"at": "X", "slope_at_300_K_meV_per_K": -0.1, "zero_point_shift_meV": -61, "shift_at_300_K_meV": -75}, "frohlich_coupling": {"hole": 1.9, "electron": 1.5}, "frohlich_binding_meV": {"hole": 83, "electron": 67}, "frohlich_mass_m_e": {"hole": 0.73, "electron": 0.47}, "mean_electronic_permittivity": 4.6, "mean_static_permittivity": 11.0, "mean_polar_phonon_meV": 43, "mean_phonon_meV": 25, "rms_displacement_along_one_axis_pm": {"S": {"0 K": 5.2, "300 K": 8.9}, "Ca": {"0 K": 5.0, "300 K": 9.1}}, "volume_change_in_a_learned_potential_percent": {"0 K": 0.68, "300 K": 1.51}}, "measured": ["The measured band gap is about 4.43 eV, an indirect gap between Γ and X, at an unstated temperature, taken here to be of the form with space group Fm-3m (quoted by Ziati and Ez – Zahraouy, arXiv:2202.06947, 2022).", "A measured gap includes the effects of vibrations and of spin–orbit coupling, which usually narrow it, and an optical one is lower again by the exciton's binding. Where the gap is indirect, a value that isn't said to be direct or indirect may be the lowest direct gap.", "Measured: band gap 4.52 eV (cubic, single crystal, indirect, optical absorption).", "Measured: band gap 4.43 eV (NaCl type, single crystal, 2 K, indirect, X conduction band to Gamma valence band).", "Measured: band gap 4.41 eV.", "Measured: static permittivity 9.3."], "ground_state": {"method": "r²SCAN", "program": "our DFT code", "energy_above_hull_meV_per_atom": 0, "band_gap_eV": 2.8, "magnetic_order": "none"}, "notes_on_the_results": {"notes": ["A second learned potential, PET-MAD, gives its own expansion, likewise of a structure that it relaxed, which moves the gap by +15 meV at 0 K and +33 meV at 300 K, with a slope of +0.088 meV/K.", "Halving that mesh moves the shifts at 0 and 300 K by 13 and 12 meV, and the slope by 0.01 meV/K.", "In VASP's runs for the vibrations, the gap between the wave vectors of the ground state's edges is 2.81 eV before any shift."]}, "run_times": {"this_property": ["Our DFT code, r²SCAN single point, 8 runs (2 atoms): from 3 s to 4 s (both of those: 9×9×9 k-mesh) on 4 vCPUs (AMD EPYC), summing to 26 s.", "Our DFT code, r²SCAN DFPT permittivity and Born charges with their ground state (2 atoms, 6×6×6 k-mesh, further k-points of its own for the field's response): 7 s on 4 vCPUs (AMD EPYC).", "The learned potential PET-OMAD, relaxation, and quasi-harmonic phonons in supercells (2-atom unit cell): 28 s on 4 vCPUs (AMD EPYC).", "Our DFT code, r²SCAN single point with band energies, 7 runs (2 atoms, 6×6×6 k-mesh, bands at 33 k-points): 3 to 4 s each on 4 vCPUs (AMD EPYC), summing to 24 s.", "The learned potential PET-MAD, relaxation, and quasi-harmonic phonons in supercells (2-atom unit cell): 23 s on 4 vCPUs (AMD EPYC)."]}}